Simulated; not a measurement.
{"title": "First ligand exchange, on θ-TaN(0001), with a full layer of NH in the places of the next N: TaF₅ monomer binds at N–H and loses F as HF", "sort": "first ligand exchange", "process": "Steps of this sort occur in a precursor's half-cycle of atomic layer deposition. These molecules and this surface are one of many combinations that were calculated for comparison, and need not be a working process.", "equation": "N–H* + TaF₅ → N–TaF₄* + HF", "notation": "A star marks what is bound to the surface. TaF₅ arrives as a monomer. Such compounds can form dimers or chains, and the energies leave out what it takes to part those.", "surface": "θ-TaN(0001), with a full layer of NH in the places of the next N", "molecules": ["TaF₅, tantalum pentafluoride", "HF, hydrogen fluoride"], "series": [{"series": "on several surfaces: TaF₅ monomer binds at X–H and loses F as HF", "what_changes": "the surface", "here": "θ-TaN(0001), with a full layer of NH in the places of the next N"}, {"series": "on θ-TaN(0001), with a full layer of NH in the places of the next N: TaL₅ binds at N–H and loses L as HL", "what_changes": "the ligand L", "here": "F (monomer)"}], "method": {"slab": "The slab was cut from the bulk crystal, with 7 atomic layers, and Ta outermost on both sides. The lowest 3 are held at the bulk's places. The cell has r²SCAN+rVV10's own lattice constants. θ-TaN has the structure of WC, and isn't the usual hexagonal phase, ε. Barrier films are mostly cubic or amorphous. The full, ordered layer is an idealised ending. For this record DFT relaxed all but the 36 held atoms of the slab's 108 (Ta₄₈N₄₈H₁₂), in a periodic cell of 10.15 by 10.15 Å at 120° (0.89 nm²) that is 27.5 Å high.", "dft": "Plane-wave PAW DFT in our DFT code, with a cutoff of 570 eV (around which the plane waves fade out), a 3×3 mesh of k-points shifted from Γ by 0.5 and 0.5 of a step, Gaussian smearing of 0.2 eV and a dipole correction. Each gas is one molecule in a box, at the same cutoff. Structures were converged on r²SCAN+rVV10's own forces, to 0.03 eV/Å unless a doubt says otherwise, by our optimiser, in which a learned potential only chooses the next point. Each energy is then a single point with a search for lower electronic states, magnetic ones included. The values in rev-vdW-DF2 and RPBE are such single points on r²SCAN+rVV10's structures, and not those methods' own minima or saddles. RPBE has no dispersion term, so can put a state that dispersion binds, as it does a large adsorbed molecule, far too high.", "search": "Paths were searched with the potential PET-MAD (PET-MAD-S 1.6, learned from r²SCAN without spin), with D3(BJ) added. From 8 choices of reacting atoms it relaxed 286 poses with the bonds half made, tried to climb from 34 of them to saddles, and drove the bonds from 30 other starts, and found 33 paths, repeats included. The choices were of these sorts: at an NH bonded to three Ta, with that group's own hydrogen; at an NH bonded to three Ta, with the proton of a neighbour, an NH bonded to three Ta; at an NH bonded to three Ta, with that group's own hydrogen, from a start that also touches an NH bonded to three Ta. A second learned potential made 146 further searches for saddles and relaxed 200 poses of the adsorbed gas. 7 of the lowest paths were then tried in DFT. A path, or another reaction altogether, may exist.", "zero_point_terms": "They are harmonic, from the vibrations of 11 atoms at and around the reacting bonds, with all the others held. Each is for r²SCAN+rVV10's own states, and needn't suit a method whose value is between others.", "warnings": "The optimiser's points go through the program's interface for dynamics, which can warn of a trajectory's energy whenever the search jumps to an unrelated structure. A real change of electronic state at a given structure shows against its single point, and is then listed as a doubt."}, "known_errors": ["This sort of step missed our check against measurements. Against 4 measured apparent activation energies, of silanes with silica's OH and of water with Al–CH₃, with zero-point terms added, r²SCAN+rVV10 was off by 0.27 eV on average (31% of their mean size), and too low in 2. On the same structures the error was 0.26 eV (30%) in HSE06-D3(BJ), 0.28 eV (33%) in rev-vdW-DF2, 0.48 eV (56%) in RPBE. Of 5 differences over 0.3 eV between those cases, r²SCAN+rVV10 had the right sign in 3, and was off by 0.45 eV (55%) on average. One reference was measured in supercritical CO₂, and one is our slope through two measured rates. No barrier of a metal precursor, or on a nitride, was checked. As a rough test of energies, one molecule's ligand exchanges in r²SCAN+rVV10 released this share of a whole cycle's measured heat, which includes the film's condensation: 72% for Al₂O₃.", "In 97 random steps of this kind, searched with one potential, a second search with twice the tries found a path more than 0.1 eV lower, or one with no barrier, in 16, where barriers averaged 0.9 eV. Three slower ones hadn't ended, and neither search can find a mechanism that wasn't among its routes.", "On our structures, mostly of non-metals, VASP's single points repeated 133 of r²SCAN+rVV10's barriers to 0.008 eV on average (1% of their mean size), and 159 reaction energies to 0.012 eV (1%). A finer k-mesh moved such values by under 0.01 eV on average (under 1%), and by 0.17 eV at most.", "Energies are electronic ones, extrapolated to no smearing, with no zero-point, thermal or entropy terms and no spin–orbit coupling. They hold for this slab and coverage, and the slab's size wasn't varied for this case."], "doubts": ["Some of these results are doubtful; see the notes after them."], "reacting_bonds": {"where_the_product's_search_began": "at an NH bonded to three Ta, with that group's own hydrogen", "bonds_to_form": ["H86–F111", "Ta109–N85"], "bonds_to_break": ["N85–H86"], "bonds_free_to_break_or_stay": ["Ta109–F111"]}, "outcome": "No path for this step was found, so the barrier is unknown. One search ended thus: “The search hadn't ended after 113 DFT calculations.” The product is the lowest that a separate search with the potential found, relaxed by DFT.", "values": [{"quantity": "barrier", "definition": "No path was found.", "eV": null}, {"quantity": "adsorption energy", "definition": "The energy of the adsorbed complex less that of the reactants apart. It's negative where the gas binds, before it reacts. Only places near the reacting sites were searched.", "eV": {"r²SCAN+rVV10": -1.4, "rev-vdW-DF2": -0.86, "RPBE": 0.2}, "agreement": "The slab's 2 methods with dispersion agree on the sign, and span 0.54 eV, or 39% of r²SCAN+rVV10's value. RPBE, without dispersion, has the opposite sign to r²SCAN+rVV10.", "zero_point_term_to_add_eV": {"r²SCAN+rVV10": 0.01}}, {"quantity": "reaction energy", "definition": "The energy of the products apart less that of the reactants apart. It's negative where the step releases energy.", "eV": {"r²SCAN+rVV10": -0.99, "rev-vdW-DF2": -0.65, "RPBE": 0.12}, "agreement": "The slab's 2 methods with dispersion agree on the sign, and span 0.34 eV, or 34% of r²SCAN+rVV10's value. RPBE, without dispersion, has the opposite sign to r²SCAN+rVV10.", "zero_point_term_to_add_eV": {"r²SCAN+rVV10": -0.07}}], "notes": ["In rev-vdW-DF2 the atoms' moments differ much from r²SCAN+rVV10's in the surface before the step, the adsorbed complex and the surface after the step.", "In RPBE the atoms' moments differ much from r²SCAN+rVV10's in the surface before the step, the adsorbed complex and the surface after the step."], "states": {"about": "All of these are r²SCAN+rVV10's, unless a key names another method. An atom's number is its place in the cell, and a bonded neighbour is any atom within about 1.3 times the sum of the covalent radii, which at a saddle can be a mere contact. Energies count from the surface before the step, with any arriving gas far away. Stiff vibrations are the harmonic ones above 1300 cm⁻¹, of the atoms around the reacting bonds alone. Atoms' moments are Hirshfeld's. Where a molecule has no bound empty level, its LUMO is a state of its box. The dipole is the whole cell's, and is positive where its positive end is on top.", "in_order": [{"state": "the surface before the step", "is": "a minimum", "lengths_Å": {"N85–H86": 1.01}, "stiff_vibrations_per_cm": [3529], "bonded_neighbours_Å": {"N85": "H86 1.01, Ta74 2.09, Ta77 2.09, Ta73 2.09", "H86": "N85 1.01"}, "bader_charges_e": {"N85": -1.43, "H86": 0.35}, "moments_muB": {"cell": 0.23, "N85": 0.02, "H86": 0.0}, "work_function_eV": 2.92, "cell's_moment_by_method_muB": {"r²SCAN+rVV10": 0.2, "rev-vdW-DF2": 0.0, "RPBE": 0.0}, "dipole_e_Å": 1.13}, {"state": "the arriving gas", "is": "a molecule of TaF₅", "lengths_Å": {"Ta109–F111": 1.88}, "bonded_neighbours_Å": {"Ta109": "F110 1.84, F112 1.84, F114 1.84, F111 1.88, F113 1.88", "F111": "Ta109 1.88"}, "bader_charges_e": {"Ta109": 3.21, "F111": -0.66}, "homo_lumo_gap_eV": {"r²SCAN+rVV10": 7.47}}, {"state": "the adsorbed complex", "is": "a minimum off the path, the lowest that was found with the gas whole, which may lie at another site", "energy_eV": -1.4, "lengths_Å": {"Ta109–F111": 1.91, "Ta109–N85": 2.22, "Ta109–H86": 2.31}, "stiff_vibrations_per_cm": [1359, 2992], "bonded_neighbours_Å": {"N85": "H86 1.05, Ta77 2.21, Ta74 2.21, Ta109 2.22, Ta73 2.33", "H86": "N85 1.05, Ta73 2.02", "Ta109": "F112 1.87, F111 1.91, F113 1.91, F110 1.91, F114 1.92, N85 2.22", "F111": "Ta109 1.91"}, "bader_charges_e": {"N85": -1.51, "H86": 0.34, "Ta109": 3.2, "F111": -0.7, "sum over the atoms from the gas": -0.26}, "moments_muB": {"cell": 0.0, "N85": 0.0, "H86": 0.0, "Ta109": 0.0, "F111": 0.0}, "work_function_eV": 5.24, "dipole_e_Å": 0.0, "other_bonds_since_the_reactants": "Ta73–H86 formed"}, {"state": "the surface after the step", "is": "a minimum", "lengths_Å": {"Ta109–N85": 1.87}, "bonded_neighbours_Å": {"N85": "Ta109 1.87, Ta74 2.15, Ta73 2.15, Ta77 2.16", "Ta109": "N85 1.87, F114 1.90, F112 1.90, F110 1.91, F113 1.91"}, "bader_charges_e": {"N85": -1.58, "Ta109": 3.0}, "moments_muB": {"cell": 0.92, "N85": 0.0, "Ta109": 0.0}, "work_function_eV": 4.58, "cell's_moment_by_method_muB": {"r²SCAN+rVV10": 0.9, "rev-vdW-DF2": 0.0, "RPBE": 0.0}, "dipole_e_Å": 0.32}, {"state": "the leaving gas", "is": "a molecule of HF", "lengths_Å": {"H86–F111": 0.92}, "stiff_vibrations_per_cm": [4092], "bonded_neighbours_Å": {"H86": "F111 0.92", "F111": "H86 0.92"}, "bader_charges_e": {"H86": 0.72, "F111": -0.72}, "homo_lumo_gap_eV": {"r²SCAN+rVV10": 9.74}}]}, "structures": {"about": "Positions in Å of the reacting groups and the atoms that hold them, with the vacuum along +z. The slab is periodic in its plane, so two bonded atoms may be printed a cell apart. The minima and saddles are r²SCAN+rVV10's.", "the surface before the step": "Ta73 -2.54 4.39 14.64; Ta74 -2.54 7.33 14.64; Ta77 0.00 5.86 14.64; N85 -1.69 5.86 15.87; H86 -1.70 5.86 16.88", "the surface after the step": "Ta73 -2.53 4.39 14.65; Ta74 -2.53 7.33 14.64; Ta77 0.00 5.86 14.65; N85 -1.70 5.86 15.98; Ta109 -1.70 5.87 17.85; F110 -0.75 4.30 18.36; F112 -3.24 4.92 18.45; F113 -2.66 7.42 18.39; F114 -0.17 6.81 18.46"}, "notes_on_the_results": {"doubts": ["The program warned of the electronic state or energy of the adsorbed complex (changed order, unconfirmed state)."]}, "run_times": ["search for the step's paths with the learned potential PET-MAD and D3(BJ), 2 runs (114 atoms): 4,205 to 4,405 s each on 16 vCPUs (AMD EPYC).", "first guesses at the step's saddles with the learned potential PET-MAD and D3(BJ), 2 runs (114 atoms): 349 to 474 s each on 16 vCPUs (AMD EPYC).", "searches for saddles and their ends with a learned potential, and not DFT, 6 runs (114 atoms): 23 to 249 s each on one shared H100.", "turning groups about their bonds, with no energies, 2 runs: 2 s each on 4 vCPUs (AMD EPYC, Intel Xeon).", "relaxations with a learned potential, and not DFT, 3 runs (112 to 114 atoms): 23 to 49 s each on one shared H100.", "checks of the proposed structures with the learned potential PET-MAD and D3(BJ), 3 runs (114 atoms): 27 to 348 s each on 8 vCPUs (AMD EPYC, Intel Xeon).", "r²SCAN+rVV10 relaxation in our DFT code, with the learned potential PET-MAD choosing the steps (108 atoms): 272 s on 16 vCPUs (Intel Xeon).", "r²SCAN+rVV10 single point in our DFT code, with a search for lower electronic states (108 atoms): 12,445 s on 16 vCPUs (AMD EPYC).", "r²SCAN+rVV10 relaxation of a molecule in our DFT code, with the learned potential PET-MAD choosing the steps, 2 runs (2 to 6 atoms): 17 to 20 s each on 8 vCPUs (AMD EPYC).", "r²SCAN+rVV10 single point of a molecule in our DFT code, with a search for lower electronic states, 2 runs (2 to 6 atoms): 21 to 26 s each on 8 vCPUs (AMD EPYC, AMD EPYC 9755).", "r²SCAN+rVV10 search for saddles and their ends in our DFT code, with the learned potential PET-MAD choosing the steps, 2 runs (114 atoms): 54,029 to 55,155 s each on 32 vCPUs (AMD EPYC, Intel Xeon 6975P-C).", "r²SCAN+rVV10 relaxation in our DFT code, with the learned potential PET-MAD choosing the steps, 12 runs (112 to 114 atoms): 3,282 to 7,794 s each on 32 vCPUs (AMD EPYC, Intel Xeon).", "r²SCAN+rVV10 single point in our DFT code, with a search for lower electronic states, 12 runs (112 to 114 atoms): 2,981 to 10,549 s each on 32 vCPUs (AMD EPYC, AMD EPYC 9755, Intel Xeon).", "search for the lowest product with the learned potential PET-MAD and D3(BJ) (114 atoms): 294 s on 16 vCPUs (AMD EPYC).", "rev-vdW-DF2 single point of a molecule in our DFT code, with a search for lower electronic states, 2 runs (2 to 6 atoms): 12 to 53 s each on 8 vCPUs (AMD EPYC 9755, Intel Xeon).", "RPBE single point of a molecule in our DFT code, with a search for lower electronic states, 2 runs (2 to 6 atoms): 7 to 31 s each on 8 vCPUs (AMD EPYC 9755, Intel Xeon).", "rev-vdW-DF2 single point in our DFT code, with a search for lower electronic states (108 atoms): 419 s on 16 vCPUs (AMD EPYC).", "RPBE single point in our DFT code, with a search for lower electronic states (108 atoms): 439 s on 16 vCPUs (AMD EPYC).", "rev-vdW-DF2 single point in our DFT code, with a search for lower electronic states, 3 runs (112 to 114 atoms): 593 to 1,033 s each on 32 vCPUs (AMD EPYC 9755, Intel Xeon, Intel Xeon 6975P-C).", "RPBE single point in our DFT code, with a search for lower electronic states, 3 runs (112 to 114 atoms): 560 to 1,213 s each on 32 vCPUs (AMD EPYC, AMD EPYC 9755).", "r²SCAN+rVV10 force constants by finite differences in our DFT code, 3 runs (112 to 114 atoms): 5,389 to 12,586 s each on 32 vCPUs (AMD EPYC, Intel Xeon).", "r²SCAN+rVV10 force constants by finite differences in our DFT code, 2 runs (2 to 6 atoms): 79 to 166 s each on 8 vCPUs (AMD EPYC 9755, Intel Xeon).", "r²SCAN+rVV10 force constants by finite differences in our DFT code (108 atoms): 7,453 s on 16 vCPUs (Intel Xeon Platinum 8175M)."]}